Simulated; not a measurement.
{"formula": "La12Co5Rh", "space_group": "C2/m", "property": "plasma frequency and Fermi velocity", "method": {"name": "r²SCAN+rVV10", "program": "The DFT code and BoltzTraP2 26.3.1", "known_error": "In our tests on 28 metals, its plasma frequencies missed the measured ones by 13% in the median and were mostly too high, most of all in the magnets Fe and FeSn, at 1.7 and 2.6 times the measured."}, "notes": ["BoltzTraP2 interpolated the bands from 2316 irreducible k-points. The sums over the Fermi surface are at 300 K, without spin–orbit coupling. The plasma frequency is Drude's, unscreened. All electrons are taken to have one mean free path λ, which isn't calculated. Correlations that make electrons heavier are left out.", "These are the figures of the magnetic order that is given, and can change much with that order.", "The remaining notes are on the crystal's structure and ground state.", "r²SCAN puts the magnetic metals Cr, Fe and Co too low in energy beside many of their compounds, so one that has been made can seem unstable, most of all where that element is among its competing phases."], "caution": "The crystal's structure or ground state is in some doubt; see the notes after the results.", "values": {"plasma_frequency_eV": 2.72, "rms_fermi_velocity_1e5_m_per_s": 2.98, "resistivity_times_mean_free_path_1e-16_ohm_m2": 21.4, "lowest_plasma_frequency_eV": 2.1, "highest_plasma_frequency_eV": 2.99, "resistivity_times_mean_free_path_along_best_axis_1e-16_ohm_m2": 18.3, "resistivity_times_mean_free_path_along_worst_axis_1e-16_ohm_m2": 31.9, "spin_polarisation_of_current_percent": -5}, "structure": {"cell": {"a": 7.079, "b": 12.258, "c": 12.724, "beta": 100.26}, "sites": [["La", "4i", 0.119, 0, 0.3819], ["La", "4i", 0.3006, 0, 0.8857], ["La", "8j", 0.1338, 0.3283, 0.382], ["La", "8j", 0.202, 0.1656, 0.1127], ["Co", "2a", 0, 0, 0], ["Co", "4g", 0, 0.3339, 0], ["Co", "4h", 0, 0.1667, 0.5], ["Rh", "2d", 0, 0.5, 0.5]], "relaxed_in": "r²SCAN+rVV10", "starting_structure": "a calculated one from the Alexandria database"}, "ground_state": {"method": "r²SCAN+rVV10", "program": "dft", "energy_above_hull_meV_per_atom": 116, "magnetic_order": "ferromagnetic"}, "notes_on_the_results": {"notes": ["The plasma frequency is 2.99 eV at 3° from a, 2.96 along b and 2.10 at 3° from the normal to the ab plane, with a root mean square of 2.72.", "The resistivity times λ is 18.3 × 10⁻¹⁶ Ω m² at 4° from a, 18.5 along b and 31.9 at 4° from the normal to the ab plane, with a harmonic mean of 21.4.", "The mean plasma frequency is 1.88 eV for the majority spin and 1.96 eV for the minority spin, which add in squares. In these sums the two spins have 0.53 and 0.43 states per eV and atom, with root-mean-square velocities of 2.77 and 3.23 × 10⁵ m/s. With one relaxation time, the current's spin polarisation is 5%, in favour of the minority spin.", "The remaining notes are on the crystal's structure and ground state.", "DFT often gives a metal weak moments that the real one lacks, so this one's may not be real."]}, "run_times": {"this_property": ["r²SCAN+rVV10 single point with band energies, 16 runs (18 atoms, 168 k-points, spin-polarised): from 3.0 min (bands at 283 k-points) to 14 min (bands at 320 k-points) on 16 vCPUs, summing to 86 min.", "BoltzTraP2, band interpolation and Boltzmann transport, 5 runs (18 atoms): from 4 s (27 bands, 141 irreducible k-points) to 33 s (30 bands, 2,316 irreducible k-points) on 4 vCPUs (AMD EPYC), summing to 61 s.", "Together these used 23 vCPU-hours."]}}